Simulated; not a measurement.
{"formula": "YbNiO3", "space_group": "P2_1/c", "property": "effective masses", "method": {"name": "r²SCAN+U without spin–orbit coupling or phonons, as the bare bands' conductivity masses, averaged over each edge's carriers at 300 K", "program": "The DFT code and BoltzTraP2 26.3.1", "known_error": "We have no test on magnets or on f bands, whose masses depend strongly on the functional and the U."}, "notes": ["A carrier's mass is the harmonic mean over directions.", "The distance to the next band is the least at one k-point, among the states within 0.1 eV of the edge.", "A density-of-states mass is that of one band with both spins which would hold as many carriers.", "Spin–orbit coupling on its heavy atoms can change the masses markedly.", "The moments are held in their order, which a real crystal may have lost at 300 K. Another order, even of nearly the same energy, can halve or double a heavy mass.", "These masses can depend strongly on the U, and with the same U two codes differed by a quarter in one of our tests. Real carriers in such a crystal may hop as small polarons, which are left out.", "Coordinates of k are in the reciprocal axes of the conventional cell.", "The remaining notes are on the crystal's structure and ground state.", "r²SCAN binds trivalent Yb too weakly, by about 0.6 eV for each Yb atom beyond its usual error, and divalent YbCl₂ by 0.4, in our tests against measurement. It also puts Yb's filled 4f levels too high, which narrows the gap of a compound of divalent Yb or closes it.", "Beside the open 4f shell of trivalent Ce, Eu or Yb, the gap in r²SCAN+U usually opens at the 4f levels, and was 4 to 8 times too narrow in our tests on five oxides.", "r²SCAN+U can choose the wrong magnetic order, or give one to a crystal that really has none."], "caution": "Some of these results are doubtful; see the notes after them.", "values": {"electron_mass_mₑ": 2.4, "electron_masses_by_direction_mₑ": {"along b": 1.6, "at 19° from a": 2.3, "at 19° from the normal to the ab plane": 5.0}, "electron_density_of_states_mass_mₑ": 4.2, "effective_density_of_conduction_states_at_300_K_per_cm3": 2.2e+20, "conduction_bottom_at": "near k = (0.28, 0.38, −0.39)", "distance_to_the_next_conduction_band_of_its_spin_eV": 0.0, "distance_to_the_conduction_bottom_of_the_other_spin_eV": 1.53, "hole_mass_mₑ": 1.0, "hole_masses_by_direction_mₑ": {"at 16° from the normal to the ab plane": 0.65, "along b": 1.2, "at 16° from a": 1.7}, "hole_density_of_states_mass_mₑ": 1.6, "effective_density_of_valence_states_at_300_K_per_cm3": 5e+19, "valence_top_at": "zone-boundary point k = (0.5, 0, 0)", "distance_to_the_next_valence_band_of_its_spin_eV": 0.0, "distance_to_the_valence_top_of_the_other_spin_eV": 0.7}, "structure": {"cell": {"a": 5.139, "b": 5.475, "c": 8.975, "beta": 124.86}, "sites": [["Yb", "4e", 0.2269, 0.0751, 0.7491], ["Ni", "2a", 0, 0, 0], ["Ni", "2d", 0.5, 0, 0.5], ["O", "4e", 0.1451, 0.1899, 0.4459], ["O", "4e", 0.2572, 0.7035, 0.4429], ["O", "4e", 0.3666, 0.0355, 0.2561]], "relaxed_in": "r²SCAN+U (U = 2.4 eV on Ni)", "starting_structure": "a measured one from the Crystallography Open Database"}, "ground_state": {"method": "r²SCAN+U", "program": "dft", "energy_above_hull_meV_per_atom": 5, "magnetic_order": "ferrimagnetic"}, "notes_on_the_results": {"notes": ["HSE06 puts the conduction bottom at zone-boundary point k = (0.5, 0.5, −0.5), so the electrons' masses may differ from these.", "The gap of these bands, 0.27 eV, is well under HSE06's, 1.09, but HSE06 can overstate the gaps of such compounds, so either may be the nearer.", "The real crystal may be a metal, without these band edges.", "A check of the slopes at some points suggests that the interpolation makes the electrons about 8% too light."]}, "run_times": {"this_property": ["r²SCAN+U single point with band energies, 9 runs (20 atoms, 192 k-points, spin-polarised): from 3.4 min to 4.7 min (both of those: bands at 160 k-points) on 16 vCPUs (AMD EPYC), summing to 36 min.", "BoltzTraP2, band interpolation and Boltzmann transport (20 atoms, 13 bands, 588 irreducible k-points): 43 s on 4 vCPUs (AMD EPYC).", "Together these used 9.6 vCPU-hours."]}}